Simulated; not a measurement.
{"formula": "Tl2AgScCl6", "space_group": "I4/m", "property": "spin–orbit splittings at the band edges", "method": {"name": "r²SCAN with spin–orbit coupling", "program": "dft", "known_error": "In our tests on 11 semiconductors with no atom heavier than tellurium, r²SCAN's split-off energies were typically 5% under the measured ones (in Carrier and Wei, arXiv:cond-mat/0403409), while its gaps are usually too narrow, and its spin splittings have had only one test against measurement (Sakano et al., arXiv:1205.3005)."}, "notes": ["The bands, and so the gap, were made self-consistent with spin–orbit coupling, with no atom moved.", "The crystal has an inversion, which with time reversal keeps every level twofold, so no band's spins are split.", "Coordinates of k are in the reciprocal axes of the conventional cell.", "The remaining notes are on the crystal's structure and ground state.", "r²SCAN+rVV10 puts Cu's and Ag's filled d levels too high, so such a compound's gap is typically 1 to 2 eV too narrow, and can close."], "structure": {"cell": {"a": 7.045, "c": 10.518}, "sites": [["Tl", "4d", 0, 0.5, 0.25], ["Ag", "2a", 0, 0, 0], ["Sc", "2b", 0, 0, 0.5], ["Cl", "4e", 0, 0, 0.263], ["Cl", "8h", 0.1987, 0.3196, 0]], "relaxed_in": "r²SCAN+rVV10", "starting_structure": "a calculated one from the Open Quantum Materials Database"}, "values": {"r²SCAN_gap_without_the_coupling_eV": 3.31, "r²SCAN_gap_with_the_coupling_eV": 3.26, "valence_top_at": "zone-boundary point k = (0.5, 0, 0.5)", "conduction_bottom_at": "zone-boundary point k = (0.5, 0, 0.5)", "valence_spin_splitting_meV": 0, "valence_spin_splitting_coefficient_α_eV_Å": 0, "conduction_spin_splitting_meV": 0, "conduction_spin_splitting_coefficient_α_eV_Å": 0}, "ground_state": {"method": "r²SCAN+rVV10", "program": "dft", "energy_above_hull_meV_per_atom": 1, "magnetic_order": "none"}, "notes_on_the_results": {"notes": ["Without the coupling, neither edge is a threefold level that lies clear of the other bands, so no split-off energy is given."]}, "run_times": {"this_property": ["r²SCAN single point, 2 runs (10 atoms): 8 s (4×4×4 k-mesh) and 9 s (144 k-points) on 4 vCPUs (Intel Xeon).", "r²SCAN single point with band energies, 3 runs (10 atoms, 4×4×4 k-mesh): from 16 s (bands at 61 k-points) to 22 s (bands at 17 k-points) on 4 vCPUs (Intel Xeon), summing to 56 s.", "r²SCAN+SOC single point with band energies (10 atoms, 4×4×4 k-mesh, with a search for the band edges over many further k-points): 8 s on 16 vCPUs (Intel Xeon).", "Together these used 7.0 vCPU-minutes."]}}